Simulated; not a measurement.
{"property": "capture of carriers at a defect's level", "host": "Hf₀.₅Zr₀.₅O₂ in hafnia's polar orthorhombic form, with Hf and Zr in alternate (001) planes", "formula": "HfZrO4", "space_group": "Pc", "defect": "Al on a site of Zr next to Sr on a site of Hf", "symbol": "Al_Zr–Sr_Hf", "level": "(-2/-3)", "series": ["Capture at the levels of Al_Zr–Sr_Hf in Hf₀.₅Zr₀.₅O₂ in hafnia's polar orthorhombic form, with Hf and Zr in alternate (001) planes", "Capture at the (-2/-3) level of Al_Zr in Hf₀.₅Zr₀.₅O₂ in hafnia's polar orthorhombic form, with Hf and Zr in alternate (001) planes, alone and with a neighbouring defect", "Capture at the (-2/-3) level of Sr_Hf in Hf₀.₅Zr₀.₅O₂ in hafnia's polar orthorhombic form, with Hf and Zr in alternate (001) planes, alone and with a neighbouring defect"], "method": "Every value is calculated by DFT, and not measured, in our plane-wave PAW DFT code. Each is under its method's name: the screened hybrid HSE06; DD-r²SCAN, which is r²SCAN with a share of 1/ε∞ = 0.205 of unscreened exact exchange; the middle-range hybrid HISS; or plain r²SCAN, whose gap is too narrow. The cell has 144 sites, on r²SCAN's lattice, with one mean-value k-point and smooth cutoffs centred on 510 eV (HSE06 and HISS) and 540 eV (DD-r²SCAN and r²SCAN). Each charge's start came from a search of many sites, shapes and spins in r²SCAN and HSE06, on an earlier build. HSE06 relaxed those starts. To find two states that a downhill path joins, one charge's structure is then given the other charge and relaxed. Each method relaxed both states at those spins, and followed each along the line through the minima, with closed shells kept unpolarised. Lower electronic states were searched for at both minima's structures, and not at the other points. The points take a looser SCF tolerance than the default, which moved a test's energy by under 0.2 meV. Where the carrier leaves its orbital on the defect, the difference of the two curves is extended as a straight line. Levels have Kumagai and Oba's correction (Phys. Rev. B 89, 195205), and count from that method's own band edges. The ions beyond the cell are added, as a second vibration that a point charge displaces, to the relaxation energies, Huang–Rhys factors, light, barriers and cross-sections. Cross-sections follow Alkauskas, Yan and Van de Walle (Phys. Rev. B 90, 075202), on each method's anharmonic curves. All take HSE06's electron–phonon coupling with the bands within 26 meV of the edge, uncorrected for the cell's charge, and a point charge's Sommerfeld factor at HSE06's harmonic mean mass. That analysis is by our own code. There is no spin–orbit coupling, dispersion term, vibrational entropy or narrowing of the gap by vibrations.", "lab_check": {"result": "This kind missed most of the marks that were set before it was compared with measurements. Only its levels passed. The figures are HSE06's, mostly for Si, Ge and GaN, and no gate oxide or silicon nitride was checked.", "levels": "Passed in HSE06 and DD-r²SCAN, and missed in the other two. 55 of 57 were found, and missed by 0.13 eV on average (10% of the gap), and by up to 0.67. DD-r²SCAN's missed by 0.13, HISS's by 0.18 and r²SCAN's by 0.28. Differences within a host missed by 0.14 eV, which is 90% of their mean size, though those over 0.2 eV had the right sign in 93% of pairs. The only three in oxides (Ga₂O₃ and ZnO) were all about 0.4 eV too shallow (34 to 71% of their depth). HSE06's gaps of GaN and AlN are 8% too narrow, and the other hybrids' 5 to 16% too wide. Oxides' gaps may be further off.", "relaxation_energies": "Missed. 20 were too large by 0.17 eV on average (53% of the measured mean), as an offset and not a factor, and the other hybrids' were larger still. In GaN about 0.07 eV of that comes from how the measured ones are defined. Changes within a host were good to 28%, and those over 0.1 eV had the right sign in 96% of pairs. Ten phonon energies were 37% too low, largely as they leave out the ions beyond the cell.", "light": "Missed. All 16 energies were too low, by 0.45 eV on average (17%; DD-r²SCAN's missed by 12% and HISS's by 11%) and by up to 1.3 in ZnO, though changes over 0.2 eV within a host all had the right sign. Ten widths in GaN were within 11% on average, but their order was unreliable.", "cross_sections": "Missed badly. 30 of 44 got a value. The 16 that release under three times their relaxation energy were off by a median factor of 10, and by up to 10⁵. The other 14 were off by a median factor of about 6,000, and by up to 10¹⁰ or more, nearly all too low, as were all 7 at attractive centres.", "barriers": "Missed. The cross-sections' own had a value for only 11, which missed by 0.02 eV on average, or as much as their size. Of the 16 classical barriers on the curves, 8 were under 0.1 eV, and the rest were 0.12 to 2.3 eV. So a high barrier or a small cross-section here doesn't show that the real capture is slow."}, "known_error": "A random sample, of 69 levels of 25 defects, was repeated in HSE06 in a cell about twice as large, at one k-point. In gaps over 2 eV the levels moved by 0.3% of the gap on average, the relaxation energies by 1.5% of their mean and the barriers by 5% of theirs. In narrower gaps those were 1.3%, 7% and 27%, the last mostly in a few cases. Cross-sections typically moved under twofold, but at worst by over 10⁵ (in Ge). By the later, fuller set of those repeats, about one in nine distances between the minima, and one in seven Huang–Rhys factors, moved by 10% or more. Searching 26 crossings in all coordinates changed their barriers by about 20% of their mean, and lowered 5 by over 0.1 eV. In a small cell, VASP's HSE06 repeated 172 sums of the two relaxation energies to 0.3% of their mean in the wider gaps, and to 0.5% in the narrower. In one more it ended in another electronic state, and was 55% higher. A barrier that rests on an extended curve is rough. Searching 61 defects again, with three times the random moves, found a lower state at 7 of their 183 stable charges (4%).", "definitions": "Q is the mass-weighted distance along the straight line from the higher charge's minimum (x = 0) to the lower's (x = 1). A charge's relaxation energy is its energy at the other's structure above its own minimum. Its phonon energy is from the cell's curvature along Q about that minimum, and its Huang–Rhys factor counts the phonons in its relaxation. A barrier on the curves is the least classical energy at which the two states meet, with the carrier at its band's edge. Tunnelling or a crossing off the line can make a real activation energy far lower, and a repulsive centre's field adds to it. Marcus's is (released − λ)²/4λ, for the mean relaxation energy λ, where the two are within twofold. A capture is inverted if it releases more than the final charge's relaxation energy. Light's energies are vertical ones, between the level and that band's edge. They're given where they lie in the gap and both charges keep the carrier on the defect, and don't show that it glows. A width is at half height, for a Gaussian. It takes one vibration along the line for all those in the cell, and so is narrower than they would give wherever soft and stiff ones both take part. A cross-section is for direct capture by many phonons alone, into one final structure, and is the coefficient over √(3kT/m), with the density-of-states mass. It leaves out capture through excited or hydrogen-like states, other vibrations, Auger capture and light, so a real one can be far larger. The carrier is taken to be in its band, though many oxides trap holes by themselves. A host's atom between the sites, with an empty site beside it, has sometimes just swung aside by about 1 Å, with its bonds whole. A small v is a vacancy.", "notes_with_values_in_HSE06_unless_they_name_another_method": ["In this host HSE06 traps a hole with no defect, about 0.35 eV from its band's edge. So a defect binds one only by as much as its level is deeper than that.", "Some of these results are doubtful; see the notes after them."], "band_gap_eV": {"HSE06": 5.62, "DD-r²SCAN": 6.33, "HISS": 6.49, "r²SCAN": 4.47}, "level_above_valence_band_eV": {"HSE06": 1.53, "DD-r²SCAN": 1.9, "HISS": 1.99, "r²SCAN": 0.88}, "distance_between_the_minima_u½Å": {"HSE06": 4.71, "DD-r²SCAN": 4.81, "HISS": 4.83, "r²SCAN": 4.77}, "longest_move_of_an_atom_Å": {"HSE06": 0.47, "DD-r²SCAN": 0.48, "HISS": 0.48, "r²SCAN": 0.47}, "part_of_each_relaxation_energy_from_ions_beyond_the_cell_eV": 0.29, "states": [{"charge": -2, "net_spin_μB": 1, "structure_in_HSE06": "One Sr lies 0.31 Å from a 7-fold site of Hf, with 8 O at 2.35 to 2.83 Å. One Al lies 0.34 Å from a 7-fold site of Zr, with 5 O at 1.83 to 1.99 Å. Those two atoms are 3.69 Å apart.", "relaxation_is_a_rough_one_from_an_extended_curve_in": "HISS and r²SCAN", "relaxation_energy_eV": {"HSE06": 1.33, "DD-r²SCAN": 1.41, "HISS": 1.84, "r²SCAN": 1.24}, "phonon_energy_meV": {"HSE06": 27, "DD-r²SCAN": 27, "HISS": 29, "r²SCAN": 23}, "Huang_Rhys_factor": {"HSE06": 42.0, "DD-r²SCAN": 44.0, "HISS": 58.0, "r²SCAN": 45.0}}, {"charge": -3, "net_spin_μB": 0, "structure_in_HSE06": "One Sr lies on a 7-fold site of Hf, with 8 O at 2.34 to 2.82 Å. One Al lies on a 7-fold site of Zr, with 4 O at 1.81 to 1.88 Å. Those two atoms are 3.55 Å apart. Of the host's other atoms, these have drawn together: Hf–O from 3.28 to 2.42 Å and Zr–O from 3.23 to 2.57 Å.", "relaxation_energy_eV": {"HSE06": 1.77, "DD-r²SCAN": 1.83, "HISS": 1.95, "r²SCAN": 1.48}, "phonon_energy_meV": {"HSE06": 24, "DD-r²SCAN": 25, "HISS": 26, "r²SCAN": 23}, "Huang_Rhys_factor": {"HSE06": 64.0, "DD-r²SCAN": 66.0, "HISS": 69.0, "r²SCAN": 56.0}}], "electron_capture": {"reaction": "Al_Zr–Sr_Hf(-2) + e⁻ → Al_Zr–Sr_Hf(-3)", "centre": "repulsive", "energy_released_eV": {"HSE06": 4.08, "DD-r²SCAN": 4.43, "HISS": 4.5, "r²SCAN": 3.59}, "Marcus's_barrier_eV": {"HSE06": 1.04, "DD-r²SCAN": 1.23, "HISS": 0.89, "r²SCAN": 0.91}, "emitted_light_eV": {"HSE06": 2.32, "DD-r²SCAN": 2.6, "HISS": 2.55, "r²SCAN": 2.1}, "its_width_at_0_K_eV": {"HSE06": 0.57, "DD-r²SCAN": 0.58, "HISS": 0.59, "r²SCAN": 0.52}, "absorbed_light_that_frees_the_carrier_eV": {"HSE06": 5.41, "DD-r²SCAN": 5.84}, "direct_multiphonon_cross_section_at_300_K_cm²": {"HSE06": "under 1e-24", "DD-r²SCAN": "under 1e-24", "HISS": "under 1e-24", "r²SCAN": "under 1e-24"}, "in_HSE06": {"coupling_eV_per_u½Å": 0.019, "coupling_taken_at": "Al_Zr–Sr_Hf(-2)", "Sommerfeld_factor_at_300_K": 0.0004}}, "hole_capture": {"reaction": "Al_Zr–Sr_Hf(-3) + h⁺ → Al_Zr–Sr_Hf(-2)", "centre": "attractive", "energy_released_eV": {"HSE06": 1.53, "DD-r²SCAN": 1.9, "HISS": 1.99, "r²SCAN": 0.88}, "barrier_rests_on_an_extended_curve_in": "HSE06, DD-r²SCAN, HISS and r²SCAN", "barrier_on_the_curves_eV": {"HSE06": 0.0, "DD-r²SCAN": 0.02, "HISS": 0.0, "r²SCAN": 0.03}, "Marcus's_barrier_eV": {"HSE06": 0.0, "DD-r²SCAN": 0.01, "HISS": 0.0, "r²SCAN": 0.04}, "emitted_light_eV": {"HSE06": 0.21, "DD-r²SCAN": 0.49}, "absorbed_light_that_frees_the_carrier_eV": {"HSE06": 3.3, "DD-r²SCAN": 3.73, "HISS": 3.95, "r²SCAN": 2.36}, "doubts_on_the_cross_section": "The coupling along the line is very weak, as it is where symmetry forbids it, so other vibrations, or a band just past the edge, may carry the capture.", "direct_multiphonon_cross_section_at_300_K_cm²": {"HSE06": 1.3e-14, "DD-r²SCAN": 8.8e-15, "HISS": 1.2e-14, "r²SCAN": 4.4e-15}, "its_range_among_the_hybrids_in_decades": 0.2, "in_HSE06": {"coupling_eV_per_u½Å": 0.0027, "coupling_taken_at": "Al_Zr–Sr_Hf(-2)", "Sommerfeld_factor_at_300_K": 27.0, "coefficient_at_300_K_cm³_per_s": 9.9e-08, "cross_section_cm²": {"150 K": 3.1e-14, "450 K": 7.8e-15}, "its_activation_energy_near_300_K_eV": -0.03}}, "agreement_between_methods": {"the_level_lies": {"in the gap's lower half": "HSE06, DD-r²SCAN, HISS and r²SCAN"}, "the_lower_barrier_on_the_curves_is": {"the hole's": "HSE06, DD-r²SCAN, HISS and r²SCAN"}, "the_electron's_capture_is": {"inverted": "HSE06, DD-r²SCAN, HISS and r²SCAN"}, "the_hole's_capture_is": {"inverted": "HSE06, DD-r²SCAN and HISS", "not inverted": "r²SCAN"}, "range_of_λ_among_the_hybrids_as_percent_of_its_mean": 21}, "atoms_in_HSE06": {"orbital_that_takes_the_carrier": "By Löwdin's projections at x = 0.5 and one k-point, which can make like atoms differ, it has 43% on O2 (mostly p) and 35% on O12 (mostly p), and 7% on the half of the atoms that is furthest from the defect.", "bonds_and_near_distances_that_change_most_Å_from_-2_to_-3": ["Zr2–O2 3.214 → 2.573", "Hf1–O13 2.841 → 2.423", "O2–O12 2.10 → 2.52", "O5–Al1 1.992 → 2.382", "Zr2–O14 2.349 → 2.487", "Hf1–O17 2.197 → 2.309", "Zr1–O15 3.110 → 3.002"], "columns": "atom | place at x = 0, in Å from the defect's middle | move to x = 1, in Å | moments at x = 0 and 1, in μB | Bader charges likewise", "about_those_places": "The cell is periodic, and some of these atoms lie nearer to each other, or to the defect's middle, by their images in the next cell than by these places."}, "curves_in_HSE06": {"columns": "x | Q in u½Å | the cell's energy in eV above its own minimum, of Al_Zr–Sr_Hf(-2) | of Al_Zr–Sr_Hf(-3). Brackets mark a point that the curve leaves out, as one charge's electrons are changing their state there or before it, and a dash one that wasn't obtained.", "points": ["-0.97 | -4.57 | 2.640 | 7.123", "-0.75 | -3.52 | 1.433 | 5.321", "-0.52 | -2.45 | 0.631 | 3.803", "-0.29 | -1.39 | 0.185 | 2.622", "0.00 | 0.00 | 0.000 | 1.482", "0.25 | 1.18 | 0.107 | 0.811", "0.50 | 2.36 | 0.381 | 0.359", "0.75 | 3.54 | 0.752 | 0.092", "1.00 | 4.71 | (1.040) | 0.000", "1.31 | 6.18 | (1.288) | 0.168", "1.58 | 7.43 | (1.794) | 0.650", "1.81 | 8.52 | (2.615) | 1.460", "2.02 | 9.51 | – | 2.672"]}, "host_crystal": {"primitive_cell_Å": ["0.0000 5.0511 0.0000", "-0.0077 0.0000 5.0781", "5.2654 0.0000 -0.0080"], "supercell_matrix": [[-2, 1, -1], [1, -2, -1], [-1, -2, 1]], "nearest_image_Å": 12.5, "means_over_directions_in_r²SCAN": {"optical_permittivity": 4.88, "static_permittivity": 23.6, "mean_longitudinal_optical_phonon_meV": 83}, "masses_of_one_band_and_valley_in_HSE06": {"electron": {"density_of_states": 1.8, "harmonic_mean": 1.8}, "hole": {"density_of_states": 2.5, "harmonic_mean": 1.7}}}, "notes_on_the_results": {"notes_with_values_in_HSE06_unless_they_name_another_method": ["Al_Zr–Sr_Hf(-2) is never the lowest charge (a negative U), by at least 0.30 eV: -1 and -3 are equal at 1.82 eV from the valence band's edge.", "In the search for starts this pair at -3 lay above its separated parts at every Fermi level, so there it isn't bound, and would last only while they can't move.", "In HSE06 and DD-r²SCAN the carrier changes its orbital on the defect between the minima. The curves keep to one orbital, so barriers beyond that change are less sure."]}, "run_times": ["HSE06 relaxation and search for lower electronic states in our DFT code, 3 runs (144 atoms): 36 to 55 s each on one H100.", "HSE06 in our DFT code: both charges' relaxations, the points of both curves, and the searches for lower electronic states (144 atoms): 237 s on one H100.", "HSE06 relaxation of the perfect supercell, and band edges in the primitive cell, in our DFT code (144 atoms): 24 s on one H200.", "HSE06 electron–phonon couplings with the band edges in our DFT code (144 atoms): 147 s on one H100.", "DD-r²SCAN in our DFT code: both charges' relaxations, the points of both curves, and the searches for lower electronic states (144 atoms): 347 s on one H100.", "DD-r²SCAN relaxation of the perfect supercell, and band edges in the primitive cell, in our DFT code (144 atoms): 24 s on one H200.", "HISS in our DFT code: both charges' relaxations, the points of both curves, and the searches for lower electronic states (144 atoms): 303 s on one H100.", "HISS relaxation of the perfect supercell, and band edges in the primitive cell, in our DFT code (144 atoms): 34 s on one H200.", "r²SCAN in our DFT code: both charges' relaxations, the points of both curves, and the searches for lower electronic states (144 atoms): 1,532 s on 32 vCPUs (Intel Xeon Platinum 8488C).", "r²SCAN relaxation of the perfect supercell, and band edges in the primitive cell, in our DFT code (144 atoms): 17 s on 32 vCPUs (AMD EPYC)."]}